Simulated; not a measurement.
{"formula": "NaNdSe2", "space_group": "R-3m", "property": "Bader charges", "method": {"name": "r²SCAN+rVV10, with Bader's analysis of the density", "program": "our DFT code", "known_error": "In our tests on ten compounds of lanthanides with 4f in the core, our DFT code's charge on the lanthanide was 0.03 to 0.08 e higher than VASP's, and no other element's differed by more."}, "notes": ["A Bader charge is not an oxidation state: in a salt it's usually smaller, and in an alloy it also counts how the atoms share the space.", "Our own script averages the atoms' charges, and gives any maximum of the density on a bond between two like atoms of a non-metal or metalloid to those atoms.", "The remaining notes are on the crystal's structure and ground state.", "Nd is calculated as trivalent, with its 4f electrons held in the core, so their moment and levels are left out. Its PAW file is pslibrary's, regenerated with an added f projector that was set by agreement with VASP.", "The gap in r²SCAN+rVV10 is usually too narrow, but the 4f levels that are left out, above all Pr's and Tb's, can really lie inside a wide gap, and make the real one narrower still."], "values": {"mean_charges_e": {"Na": 0.86, "Nd": 1.88, "Se": -1.37}, "mean_basin_volumes_Å3": {"Na": 9.7, "Nd": 19.8, "Se": 39.0}}, "structure": {"cell": {"a": 4.248, "c": 20.638}, "sites": [["Na", "3a", 0, 0, 0], ["Nd", "3b", 0, 0, 0.5], ["Se", "6c", 0, 0, 0.2468]], "relaxed_in": "r²SCAN+rVV10", "starting_structure": "a calculated one from the Materials Project"}, "ground_state": {"method": "r²SCAN+rVV10", "program": "our DFT code", "energy_above_hull_meV_per_atom": 0, "magnetic_order_without_4f_moments": "none"}, "run_times": {"this_property": ["Our DFT code, r²SCAN+rVV10 single point with Bader charges (4 atoms, 392 k-points): 9 s on 4 vCPUs (AMD EPYC)."]}}